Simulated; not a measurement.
{"property": "core-level binding energies and their shifts (XPS)", "surface": "bare α-Al₂O₃(0001)", "species": "SiH2(NHtBu)2 (bis(tert-butylamino)silane), adsorbed whole. 2 of its N are each bonded to 1 Al of the surface; its Si is bonded to 1 O of the surface. Within the slab 1 Al–O bond opened.", "structure_from": "r²SCAN+rVV10 in our DFT code relaxed it, after a search with a learned potential. It's the lowest structure found in which the adsorbate stays whole, and its reactions, which may lead lower, weren't searched for. In that functional it lies at -3.21 eV from the clean slab and the free adsorbate.", "series": ["Core levels after adsorption of the disubstituted silanes, SiH2X2, on bare α-Al₂O₃(0001), changing the group X", "Core levels after adsorption of SiH2(NHtBu)2 on bare oxides, changing the oxide", "Core levels after adsorption of SiH2(NHtBu)2 on α-Al₂O₃(0001), changing how the surface is ended"], "slab": "The slab was cut from the bulk crystal, with 4 Al–O₃–Al layers, of which the lowest is held. Its back is bare and relaxed. Here its cell has 56 Al, 84 O, Si, 22 H, 8 C and 2 N in all, on 1.37 nm², which makes 0.73 of the added species per nm².", "definition": "A binding energy is the energy that takes one electron out of that atom's core shell, with the other electrons relaxed and the nuclei held, as in the main line of an X-ray photoelectron spectrum (XPS). It counts from the clean face's vacuum level, with the substrate's own lines held where they are on the clean face, as spectra are aligned in practice. A measured spectrum counts from the sample's Fermi level, and so lies several eV lower, so it's the distances between the lines here, the substrate's included, that compare with one. A shift is this line less the other, so that a positive one is a higher binding energy. Its initial-state part is the change in the depth of the shell's Kohn–Sham level without a hole, and its final-state part is the rest, which is negative where the hole is better screened. Satellites, multiplets and vibrations are left out.", "method": "Plane-wave PAW DFT in VASP 6.6.1, in r²SCAN, HSE06 and PBEsol, all on that one structure, with a cutoff of 450 eV, real-space projectors, Gaussian smearing of 0.05 eV, the Γ point, and the Coulomb kernel cut off across the vacuum. The PAW files are Al_GW, O, Si_GW, H, C and N_GW. Each energy is the difference of two self-consistent total energies, with and without the hole (ΔSCF). The hole is spherical and has no spin, and the rest of the core is frozen. The runs have no spin. The electron leaves the slab. Our own classical correction turns the thin slab, with a hole in every cell, into a thick solid with one hole. It treats the hole as a charge in a layered dielectric (after Komsa and Pasquarello, Phys. Rev. Lett. 110, 095505, 2013), whose permittivity is the slab's own answer to a field in r²SCAN. With a hole the bands' fillings are held, with few or no empty bands, so VASP's warnings of too few bands and of their order are expected. The energy is minimised until a step gains under 3 meV, or for at most 16 steps (twice, if those still gain over 30), in PBEsol from the ground state's orbitals, and then in each other functional from the last one's. That aims at the state which grows out of the ground state, though where the hole pulls an empty level down, electrons can drift into it. Charges are Bader's, from critic2, and count the hole's own. They're only a rough guide to a shift, since a hole makes its atom's basin swell, and the border between two atoms of one element moves easily. So a species' gain of Bader electrons overstates what the hole draws from the slab, most of all where its atom is bonded to the surface. A bond here is a distance within about 0.4 Å of the sum of two covalent radii.", "scale": "The calculation gives only differences, so each functional is made to match one measured line of each element, which no shift depends on: Si 2p3/2 at 107.1 eV in SiH4 gas (our estimate from the 107.3 eV that Ozaki et al., 2016 give for Si 2p, which we take for the doublet's centre); N 1s at 405.52 eV in NH3 gas (as given by Jana and Herbert, 2023); C 1s at 290.84 eV in CH4 gas (as given by Wang and Chong, 2025); O 1s at 539.9 eV in H2O gas (as given by Ozaki et al., 2016); Al 2p3/2 at 72.7 eV from the Fermi level in aluminium (as given by Preobrajenski et al., 2021), with HSE06 made to match r²SCAN on AlCl3 gas instead. ", "known_errors": "Our lab check was on OH, water and small molecules on oxides, half of them on TiO₂. r²SCAN missed 14 measured shifts between two lines of one element in one sample by 0.30 eV on average, or 11% of their mean size (HSE06 by 0.31 eV and PBEsol by 0.29 eV), and by 1.1 at most, and had the right sign in 14 of the 14 of 0.2 eV or more. It missed 4 distances between lines of unlike elements by 0.34 eV on average, or 0.16% (HSE06 by 0.26 eV and PBEsol by 0.53 eV), and by 0.5 at most. That met our own marks. It had no case like this one, with such a species on this sort of substrate, so these values' errors may be larger. The scale of Al is set in a metallic crystal, and carries over to other materials less well. On such scales r²SCAN's binding energies of gases were off from measurements by -0.1 to +0.1 eV for Sn, -1.2 to -0.3 eV for Ti, -1.1 to -0.3 eV for Cr, +0.3 to +0.4 eV for Fe and +0.2 to +0.9 eV for Co (at most 0.3%), and no other element was tested. A distance between such a line and another element's has that error too, and shifts between like compounds should be surer. On the molecules by which we chose the PAW files, r²SCAN's shifts differed on average from those of all-electron PySCF, whose whole core relaxes, by 0.18 eV for Si (7%; 6 molecules; 0.11 eV in the final-state part alone), 0.04 eV for N (1%; 8 molecules; 0.02 eV in the final-state part alone), 0.05 eV for C (1%; 10 molecules; 0.03 eV in the final-state part alone), 0.03 eV for O (2%; 8 molecules; 0.05 eV in the final-state part alone) and 0.15 eV for Al (6%; 6 molecules; 0.09 eV in the final-state part alone). In tests on a few insulators and semiconductors, a line moved by 0.03 eV on average and 0.16 at most with the holes twice as far apart, at the same coverage (21 holes, in PBEsol); by 0.03 eV on average and 0.10 at most with a thicker slab (9 holes, in PBEsol); by 0.01 eV on average and 0.08 at most with a finer k-mesh (15 holes, in PBEsol); by 0.03 eV on average and 0.13 at most with a cutoff of 600 eV and exact projectors (9 holes, in r²SCAN). Between our thin slabs of one compound, the distance of the substrate's own lines from each other varies by up to about 0.4 eV (0.7 in SrTiO₃). No shift of a surface species from a free molecule was checked against measurements, and such a one also has the error of the face's vacuum level. The lines are for this coverage, and include the field of the species in the other cells. In three PBEsol tests outside metals, a quarter of the coverage moved a line by 0.14 to 0.37 eV, or 14 to 27% of the species' change to the vacuum level. A line also depends on its structure: bonds 0.02 Å shorter moved one molecule's Hf 4f by 0.22 eV.", "doubts_on_the_structure": ["It counts as whole, but has 1 Si–N bond stretched by over 18%, and so has gone part of the way to a reaction."], "substrate": {"about": "Its own lines are of a hole on one atom near the clean slab's middle, which is only 3 Å under its outermost atoms, moved by their initial-state shifts to the mean of that element's atoms there.", "binding_energy_eV": {"Al 2p3/2": {"r²SCAN": 78.69, "HSE06": 78.57, "PBEsol": 78.47}, "O 1s": {"r²SCAN": 535.34, "HSE06": 535.24, "PBEsol": 535.46}}, "electronic_permittivity_in_the_slab's_middle_in_r²SCAN": 3.2, "change_of_the_vacuum_level_from_the_clean_face's_in_r²SCAN_eV": -0.49}, "lines": [{"line": "Si 2p3/2", "atom": "Si1", "which_is": "Si in SiH2(NHtBu)2, bonded to 2 H and 2 N, and to O of the surface", "atoms_like_it_with_itself": 1, "bond_lengths_ang": {"H": [1.48, 1.48], "N": [1.99, 2.03], "surface O": [1.73]}, "height_over_the_clean_face's_outermost_heavy_atom_ang": 2.0, "binding_energy_eV": {"r²SCAN": 106.63, "HSE06": 106.69, "PBEsol": 106.53}, "shifts": [{"from": "free SiH2(NHtBu)2's Si bonded to 2 H and 2 N", "eV": {"r²SCAN": 0.36, "HSE06": 0.38, "PBEsol": 0.32}, "initial-state_part_in_r²SCAN_eV": 1.42, "final-state_part_in_r²SCAN_eV": -1.06}], "in_r²SCAN": {"bader_charge_without_and_with_the_hole_e": [2.88, 2.36], "species'_gain_of_bader_electrons_with_the_hole": 0.28, "correction_for_the_hole's_images_already_included_eV": 2.52}}, {"line": "N 1s", "atom": "N2", "which_is": "N in SiH2(NHtBu)2, bonded to H, C and Si, and to Al of the surface", "atoms_like_it_with_itself": 2, "bond_lengths_ang": {"H": [1.02], "C": [1.5], "Si": [2.03], "surface Al": [1.88]}, "height_over_the_clean_face's_outermost_heavy_atom_ang": 2.3, "binding_energy_eV": {"r²SCAN": 403.43, "HSE06": 403.48, "PBEsol": 403.55}, "shifts": [{"from": "free SiH2(NHtBu)2's N bonded to H, C and Si", "eV": {"r²SCAN": -0.13, "HSE06": -0.08, "PBEsol": -0.12}, "initial-state_part_in_r²SCAN_eV": 0.83, "final-state_part_in_r²SCAN_eV": -0.96}], "in_r²SCAN": {"bader_charge_without_and_with_the_hole_e": [-1.58, -1.38], "species'_gain_of_bader_electrons_with_the_hole": 0.13, "range_of_the_like_atoms'_initial-state_shifts_from_this_one_eV": [0.0, 0.15], "correction_for_the_hole's_images_already_included_eV": 2.57}}, {"line": "C 1s", "atom": "C3", "which_is": "C in SiH2(NHtBu)2, bonded to N and 3 C", "atoms_like_it_with_itself": 2, "bond_lengths_ang": {"N": [1.5], "C": [1.53, 1.53, 1.53]}, "height_over_the_clean_face's_outermost_heavy_atom_ang": 3.3, "binding_energy_eV": {"r²SCAN": 291.11, "HSE06": 291.19, "PBEsol": 291.21}, "shifts": [{"from": "free SiH2(NHtBu)2's C bonded to N and 3 C", "eV": {"r²SCAN": -0.29, "HSE06": -0.28, "PBEsol": -0.3}, "initial-state_part_in_r²SCAN_eV": 0.5, "final-state_part_in_r²SCAN_eV": -0.79}], "in_r²SCAN": {"bader_charge_without_and_with_the_hole_e": [0.4, -0.71], "species'_gain_of_bader_electrons_with_the_hole": 0.1, "correction_for_the_hole's_images_already_included_eV": 2.67}}, {"line": "C 1s", "atom": "C4", "which_is": "C in SiH2(NHtBu)2, bonded to 3 H and C", "atoms_like_it_with_itself": 6, "bond_lengths_ang": {"H": [1.09, 1.09, 1.09], "C": [1.53]}, "height_over_the_clean_face's_outermost_heavy_atom_ang": 3.3, "binding_energy_eV": {"r²SCAN": 289.72, "HSE06": 289.74, "PBEsol": 289.73}, "shifts": [{"from": "free SiH2(NHtBu)2's C bonded to 3 H and C", "eV": {"r²SCAN": -0.44, "HSE06": -0.43, "PBEsol": -0.45}, "initial-state_part_in_r²SCAN_eV": 0.34, "final-state_part_in_r²SCAN_eV": -0.78}], "in_r²SCAN": {"bader_charge_without_and_with_the_hole_e": [-0.02, -1.1], "species'_gain_of_bader_electrons_with_the_hole": 0.08, "range_of_the_like_atoms'_initial-state_shifts_from_this_one_eV": [-0.19, 0.22], "correction_for_the_hole's_images_already_included_eV": 2.65}}, {"line": "O 1s", "atom": "O5", "which_is": "surface O bonded to 2 Al, and to Si of the species", "atoms_like_it_with_itself": 1, "bond_lengths_ang": {"Al": [1.85, 1.96], "species Si": [1.73]}, "height_over_the_clean_face's_outermost_heavy_atom_ang": 0.3, "binding_energy_eV": {"r²SCAN": 536.7, "HSE06": 536.62, "PBEsol": 536.77}, "shifts": [{"from": "the substrate's own line", "eV": {"r²SCAN": 1.36, "HSE06": 1.39, "PBEsol": 1.31}, "initial-state_part_in_r²SCAN_eV": 1.31, "final-state_part_in_r²SCAN_eV": 0.05}], "in_r²SCAN": {"bader_charge_without_and_with_the_hole_e": [-1.66, -0.97], "correction_for_the_hole's_images_already_included_eV": 2.39}}, {"line": "Al 2p3/2", "atom": "Al6", "which_is": "surface Al bonded to 3 O, and to N of the species", "atoms_like_it_with_itself": 1, "bond_lengths_ang": {"O": [1.73, 1.73, 1.74], "species N": [1.9]}, "height_over_the_clean_face's_outermost_heavy_atom_ang": 0.3, "binding_energy_eV": {"r²SCAN": 77.86, "HSE06": 77.79, "PBEsol": 77.77}, "shifts": [{"from": "the substrate's own line", "eV": {"r²SCAN": -0.83, "HSE06": -0.78, "PBEsol": -0.71}, "initial-state_part_in_r²SCAN_eV": -1.04, "final-state_part_in_r²SCAN_eV": 0.21}], "in_r²SCAN": {"bader_charge_without_and_with_the_hole_e": [2.46, 2.92], "correction_for_the_hole's_images_already_included_eV": 2.36}}, {"line": "Al 2p3/2", "atom": "Al7", "which_is": "surface Al bonded to 3 O, and to N of the species", "atoms_like_it_with_itself": 1, "bond_lengths_ang": {"O": [1.71, 1.71, 1.85], "species N": [1.88]}, "height_over_the_clean_face's_outermost_heavy_atom_ang": 0.5, "binding_energy_eV": {"r²SCAN": 78.4, "HSE06": 78.34, "PBEsol": 78.29}, "shifts": [{"from": "the substrate's own line", "eV": {"r²SCAN": -0.29, "HSE06": -0.24, "PBEsol": -0.18}, "initial-state_part_in_r²SCAN_eV": -0.51, "final-state_part_in_r²SCAN_eV": 0.22}], "in_r²SCAN": {"bader_charge_without_and_with_the_hole_e": [2.46, 2.92], "correction_for_the_hole's_images_already_included_eV": 2.39}}], "agreement_of_the_functionals": {"shifts_whose_sign_they_agree_on": 6, "shifts_whose_sign_they_disagree_on": 0, "other_shifts_within_0.1_eV_of_zero_in_one_or_more": 1, "their_mean_span": "0.07 eV, or 13% of the shifts' mean size"}, "clean_face's_top_atoms'_binding_energies_in_r²SCAN_eV": ["Al bonded to 3 O, 0.0 Å deep: 79.04", "O bonded to 3 Al, 0.1 Å deep: 535.48", "Al bonded to 6 O, 1.0 Å deep: 78.19", "Al bonded to 6 O, 1.3 Å deep: 78.65"], "structure": {"about": "In Å, with z along the outward normal. The atoms with lines are numbered, and the rest of the species and the slab's nearest atoms follow.", "cell_ang": [[12.576, 0.0, 0.0], [-6.288, 10.891, 0.0], [0.0, 0.0, 23.0]], "atoms": ["Si1 0.00 0.00 0.00", "N2 -1.85 0.75 0.34", "C3 -2.82 0.21 1.35", "C4 -4.08 1.09 1.30", "O5 -0.36 0.23 -1.68", "Al6 2.48 -0.84 -1.66", "Al7 -2.12 0.79 -1.52", "H -0.49 -1.28 0.55", "H 0.52 1.25 0.59", "C -3.22 -1.22 1.02", "C -2.18 0.28 2.73", "H -4.80 0.77 2.05", "H -3.83 2.14 1.49", "H -4.55 1.02 0.31", "H -2.38 -1.91 1.10", "H -3.99 -1.55 1.71", "H -3.60 -1.29 0.00", "H -2.88 -0.07 3.50", "H -1.89 1.31 2.98", "H -1.29 -0.35 2.78", "H -1.68 1.72 0.60", "C 3.28 1.05 0.97", "C 2.72 -0.34 1.25", "C 1.96 -0.37 2.57", "C 3.88 -1.34 1.32", "N 1.83 -0.78 0.12", "H 3.81 1.09 0.02", "H 2.48 1.80 0.92", "H 3.96 1.33 1.77", "H 1.15 0.37 2.59", "H 1.53 -1.36 2.76", "H 2.63 -0.13 3.40", "H 4.45 -1.35 0.39", "H 3.52 -2.35 1.51", "H 4.56 -1.07 2.14", "H 1.60 -1.76 0.31", "O -2.26 2.36 -2.15", "O -3.25 -0.31 -2.18", "O 4.04 -1.41 -2.14", "O 2.24 0.79 -2.19", "O 1.20 -1.87 -2.25", "Al 0.72 1.23 -2.97", "O 4.80 1.21 -2.13", "Al -0.16 -1.45 -3.41", "O -4.89 1.68 -2.12", "O 0.32 2.76 -2.11", "O -1.33 -2.26 -2.15", "O -3.98 -2.96 -2.13", "O 0.94 -0.21 -4.26", "O -0.68 1.67 -4.21", "Al -3.77 2.78 -3.00", "Al -5.57 -2.39 -2.03", "Al 1.63 -3.42 -3.01", "Al 5.18 -0.33 -2.98", "O 3.19 3.24 -2.12", "O 3.12 -3.84 -2.11", "Al -2.86 -1.84 -3.00", "O 3.82 0.16 -4.30", "O 2.73 -2.49 -4.31", "O -5.85 -0.73 -2.13"]}, "run_times": ["the ground state of a slab in VASP, in PBEsol and then r²SCAN and then HSE06, with its answer to a field (173 atoms): 1,972 s on 16 vCPUs (Intel Xeon).", "a core hole of a slab in VASP, in PBEsol and then r²SCAN and then HSE06, 7 runs (173 atoms): 781 to 1,620 s each on 16 vCPUs (AMD EPYC, Intel Xeon)."]}